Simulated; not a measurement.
{"formula": "CuCl2", "space_group": "C2/m", "property": "relaxed structure and ground state", "method": {"name": "PBEsol", "program": "dft", "in_general": "The crystal is relaxed with density functional theory in a plane-wave PAW code, using PBEsol, a GGA functional, with spin. DFT starts from a learned potential's guess (PET-MAD or PET-OMat) where that lies near the starting structure, and from the starting structure too where the guess goes far. A few collinear magnetic orders are tried wherever a moment survives, and the relaxation keeps the starting symmetry unless such an order lowers it. All this is at 0 K, for perfectly ordered crystals, without zero-point energy, spin–orbit coupling, a Hubbard U or long-range dispersion forces."}, "caution": "Some of these results are doubtful; see the notes after them.", "values": {"volume_Å3_per_atom": 22.32, "density_g_per_cm3": 3.33, "formation_energy_eV_per_atom": -0.558, "band_gap_eV": 0.5, "least_direct_gap_eV": 0.53, "magnetic_order": "antiferromagnetic", "net_spin_moment_μB_per_formula_unit": 0.0, "largest_atomic_spin_moment_μB": 0.45}, "structure": {"cell": {"a": 6.937, "b": 3.257, "c": 7.004, "beta": 122.17}, "sites": [["Cu", "2a", 0, 0, 0], ["Cl", "4i", 0.2659, 0, 0.7731]], "relaxed_in": "PBEsol", "starting_structure": "a measured one from the Crystallography Open Database", "before_relaxation": {"space_group": "C2/m", "cell": {"a": 6.904, "b": 3.299, "c": 6.635, "beta": 119.5}, "sites": [["Cu", "2a", 0, 0, 0], ["Cl", "4i", 0.2754, 0, 0.7706]]}}, "measured": ["Measured at an unlisted temperature: a = 6.904 Å, b = 3.299 Å, c = 6.635 Å and β = 119.50° (Burns and Hawthorne, American Mineralogist 78, 187, 1993; COD 9001506). The relaxed volume is 1.8% larger. In the measured cell, the relaxed fractional coordinates put every atom within 0.08 Å of its measured place."], "notes_on_the_results": {"notes": ["Relaxed CuCl₂: space group C2/m, 3 atoms in the primitive cell, 22.32 Å³ per atom, 3.33 g/cm³", "Neighbours: Cu has 6 Cl (4 at 2.25 and 2 at 3.01 Å) [CuCl₄ square]. Cl has 3 Cu (2 at 2.25 and 1 at 3.01 Å, the nearest two 93° apart). The shortest Cu–Cu distance is 3.26 Å.", "The strongest bonds, judged by their lengths, form chains, and the shortest contact between those is Cu–Cl at 3.01 Å.", "Formation energy: −0.558 eV per atom, from fcc Cu (space group Fm-3m) and Cl₂ molecules.", "Magnetism: antiferromagnetic, with no net moment. Spins are opposed in half of the Cu–Cu pairs at 3.26 Å and in 1/4 at 3.83 Å. The spins form (111) layers 2.3 Å apart, two up and two down. The moments within atomic spheres, whose radii are about 0.4 of each atom's shortest bond and so grow with it, are Cu ±0.45; Cl ±0.15 and 0.00 μB.", "This is the lowest state found from 16 collinear starts. On one structure close to the final one, rougher runs with fewer k-points give the states these energies in meV per Cu, by the share of Cu–Cu pairs that are opposed: this order (half at 3.26 Å, 1/4 at 3.83 Å and 3/4 at 6.15 Å), −43; none at 3.26 Å, all at 3.83 Å and none at 6.15 Å, −11.0; none at 3.26 Å, none at 3.83 Å and all at 6.15 Å, −10.8; parallel, 0; all at 3.26 Å, half at 3.83 Å and half at 6.15 Å, +4.0. With each relaxed and with the full k-points, this state lies 39 meV per Cu below parallel spins. The list leaves out further states, from +0.5 up. In the list, the states at −11.0, −10.8, 0 and +4.0 are metals.", "By our own fit to the orders' energies, the couplings compete. So a non-collinear order, which this search leaves out, is likely to be lower.", "This order shifts atoms by up to 0.01 Å, which is averaged out in the structure above. Before that averaging, Cu has 6 Cl (4 at 2.25, 1 at 2.99 and 1 at 3.02 Å).", "Band gap (PBEsol): 0.50 eV, indirect. The least direct gap is 0.53 eV. That is in the zone of the magnetic cell, which is 4 times as large as the crystal's primitive cell and folds its bands."]}, "run_times": {"this_calculation": ["PBEsol single point, 23 runs: from 5 s (3 atoms, 144 k-points, spin-polarised) to 14 s (12 atoms, 72 k-points, spin-polarised, light settings) on 4 vCPUs, summing to 2.9 min.", "PBEsol single point, 4 runs (12 atoms, spin-polarised, light settings): from 6 s to 22 s (both of those: 128 k-points) on 16 vCPUs, summing to 45 s.", "PBEsol relaxation (3 atoms, 648 k-points, spin-polarised, 9 steps): 26 s on 4 vCPUs (AMD EPYC).", "PBEsol relaxation, 6 runs (spin-polarised): from 8 s (6 atoms, 324 k-points, 9 steps) to 19 s (12 atoms, 72 k-points, 10 steps) on 16 vCPUs (AMD EPYC), summing to 69 s.", "PBEsol single point with band energies, 2 runs (12 atoms, 144 k-points, spin-polarised): 7 s (bands at 23 k-points) and 14 s (bands at 246 k-points) on 16 vCPUs (AMD EPYC).", "Together these used 49 vCPU-minutes."]}}